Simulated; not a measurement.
{"formula": "Zr2V3Al", "space_group": "R-3m", "property": "magnetic ordering temperature, exchange couplings and magnons", "method": {"name": "r²SCAN linear response, with a classical Monte Carlo", "program": "The DFT code and UppASD 6.0.2"}, "notes": ["The spins are turned slightly, with all the electrons free to relax, and the energy is mapped on E = −Σ J e·e over pairs of unit vectors, so a positive J favours parallel spins.", "The response is on a k-mesh of 500 points, with 132 empty bands and a smearing of 0.1 eV.", "The model leaves out anisotropy, which can hold a collinear order against a small gain.", "The Curie–Weiss temperature is much rougher than an ordering temperature, and can have the wrong sign where couplings compete.", "A coupling's neighbours are the number of such pairs that an atom of its first site has, on average.", "The remaining notes are on the crystal's structure and ground state.", "r²SCAN can give a metal moments that are too large, or that the real one lacks, and can choose the wrong order."], "caution": "Some of these results are doubtful; see the notes after them.", "structure": {"cell": {"a": 5.187, "c": 13.503}, "sites": [["Zr", "6c", 0, 0, 0.3779], ["V", "9d", 0.5, 0, 0.5], ["Al", "3a", 0, 0, 0]], "relaxed_in": "r²SCAN", "starting_structure": "a calculated one from the Alexandria database"}, "values": {"neel_temperature_K": null, "mean_field_temperature_K": null, "curie_weiss_temperature_K": -80, "model_keeps_the_order": false, "magnon_bandwidth_meV": null, "mean_spins_with_what_they_induce_μB": {"V": 1.53}, "chief_couplings": [{"pair": "V–V", "distance_Å": 2.59, "neighbours": 1.33, "spins": "opposed", "J_meV": -54.0}, {"pair": "V–V", "distance_Å": 2.59, "neighbours": 2.67, "spins": "half opposed", "J_meV": -31.2}, {"pair": "V–V", "distance_Å": 4.49, "neighbours": 2, "spins": "parallel", "J_meV": 15.9}, {"pair": "V–V", "distance_Å": 4.49, "neighbours": 2, "spins": "67% opposed", "J_meV": 9.1}, {"pair": "V–V", "distance_Å": 4.74, "neighbours": 2.67, "spins": "half opposed", "J_meV": 13.5}, {"pair": "V–V", "distance_Å": 4.74, "neighbours": 0.667, "spins": "opposed", "J_meV": 8.1}, {"pair": "V–V", "distance_Å": 4.74, "neighbours": 0.667, "spins": "opposed", "J_meV": 3.0}, {"pair": "V–V", "distance_Å": 5.19, "neighbours": 2, "spins": "67% opposed", "J_meV": 6.1}, {"pair": "V–V", "distance_Å": 5.19, "neighbours": 4, "spins": "67% opposed", "J_meV": 1.5}, {"pair": "V–V", "distance_Å": 5.41, "neighbours": 6, "spins": "33% opposed", "J_meV": {"from": -5.4, "to": 7.2}}, {"pair": "V–V", "distance_Å": 6.0, "neighbours": 8, "spins": "33% opposed", "J_meV": {"from": 0.4, "to": 2.3}}, {"pair": "V–V", "distance_Å": 7.49, "neighbours": 6, "spins": "opposed", "J_meV": {"from": -3.8, "to": 0.9}}]}, "ground_state": {"method": "r²SCAN", "program": "dft", "energy_above_hull_meV_per_atom": 64, "magnetic_order": "antiferromagnetic"}, "notes_on_the_results": {"notes": ["With all its spins parallel, the crystal lies 17 meV per spin above this order in r²SCAN, which is far less than in the model. So its spins don't follow the model, and none of these values can be relied on.", "In this calculation it is a metal. The moment on Zr (0.23 μB) counts as induced, and not as a spin.", "All of one atom's couplings add up to: V +121 meV. In such a sum each counts as positive where it favours this order. The model fades them out between 7 and 14 Å, and each sum is of the faded ones, though the chief couplings are given whole. Pairs that the crystal's symmetry relates have different couplings in this order, which no Heisenberg model on a rigid lattice would give. One cause may be that the order strains the cell, so that the pairs' lengths differ from those listed by up to 0.16 Å. The couplings are therefore averaged, and then add up to: V +64.3 meV. In the model, parallel spins lie 43 meV per spin above this order, with the structure held.", "Cooled in UppASD, the model ends in a spiral or canted state, 36 meV per spin below this order. That gain is 52.7% of the cooled state's energy. In that state the V–V pairs at 2.59 Å that are parallel in this order have a mean cosine of −0.47, and the V–V pairs at 2.59 Å that are opposed in this order have a mean cosine of −0.48. That is for the averaged couplings. With those that were calculated, a small turn lowers this order's energy markedly, so a canted state or another order may lie lower.", "In a classical Monte Carlo (UppASD) the cooled state orders at 216 K, against 528 K in mean field. Since that state isn't the collinear order that was calculated, neither of its temperatures is given as a value. Couplings from small turns may not hold so far from the calculated order, so they suggest only that turning some spins would lower it.", "The remaining notes are on the crystal's structure and ground state.", "In its magnetic order, a distortion strains the crystal by up to 1.5% and shifts atoms by up to 0.09 Å, which is averaged out in the structure that is given."]}, "run_times": {"this_property": ["r²SCAN single point (12 atoms, 72 k-points, spin-polarised, light settings): 35 s on 4 vCPUs (Intel Xeon).", "r²SCAN single point with exchange couplings (12 atoms, 500 k-points, spin-polarised): 95 min on 16 vCPUs (Intel Xeon).", "UppASD, classical Heisenberg Monte Carlo temperature scan with the model's ground state (6 spins and 1,012 couplings per cell, supercells of some thousands of spins): 35 s on 16 vCPUs (Intel Xeon).", "Together these used 25 vCPU-hours."]}}